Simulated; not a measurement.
{"formula": "Hf4C2As", "space_group": "Cmcm", "property": "relaxed structure and formation energy", "method": {"name": "r²SCAN", "program": "dft", "known_error": "On alloys and other crystals with few anions or none in our tests, it missed measured formation enthalpies by 0.05 eV per atom and volumes by 1.5% on average. Its competing phases and elements may have used any of our builds. Put on one zero, their energies agreed within 0.13 meV per atom in nine of ten, but about one magnetic run in fifty ended in another state."}, "notes": ["A learned potential took the relaxation's first steps, and DFT finished it. No distortion of lower symmetry was looked for, except any that an order of spins or orbitals brings, so the crystal may be unstable against one.", "The values with spin–orbit coupling rest on a further run, with no atom moved. All the others leave it out.", "The hull is built from a list of measured and predicted phases of these elements, in the same method. Most of those were relaxed by a learned potential and then loosely by DFT, which in a few left the potential's cell as it was.", "In our tests the cohesive energies of 22 transition metals missed by 0.4 eV per atom on average, and a compound carries its elements' errors in proportion.", "The states at the Fermi level are averaged over about 0.1 eV.", "A label such as Hf1 counts that element's sites, in the structure's order.", "Our list of phases has no other structure of this formula, so none was compared."], "structure": {"cell": {"a": 3.418, "b": 11.042, "c": 11.526}, "sites": [["Hf", "4a", 0, 0, 0], ["Hf", "4c", 0, 0.4263, 0.25], ["Hf", "8f", 0, 0.2637, 0.6076], ["C", "8f", 0, 0.3646, 0.0628], ["As", "4c", 0, 0.1079, 0.25]], "relaxed_in": "r²SCAN", "before_relaxation": {"source": "a calculated one from the Alexandria database", "space_group": "Cmcm", "cell": {"a": 3.424, "b": 11.069, "c": 11.595}, "sites": [["Hf", "4a", 0, 0, 0], ["Hf", "4c", 0, 0.4257, 0.25], ["Hf", "8f", 0, 0.2636, 0.6075], ["C", "8f", 0, 0.3648, 0.0625], ["As", "4c", 0, 0.1083, 0.25]]}}, "values": {"formation_energy_eV_per_atom": -1.003, "energy_above_hull_meV_per_atom": 48, "cohesive_energy_eV_per_atom": 7.22, "band_gap_eV": 0.0, "states_at_fermi_level_per_eV_per_atom": 0.25, "unenhanced_sommerfeld_coefficient_mJ_per_K2_per_mol_of_atoms": 0.59, "density_g_per_cm3": 12.41, "volume_Å3_per_atom": 15.53, "magnetic_order": "none", "formation_energy_with_spin_orbit_eV_per_atom": -1.006, "band_gap_with_spin_orbit_eV": 0.0, "states_at_fermi_level_with_spin_orbit_per_eV_per_atom": 0.26, "dimensions_of_bonding": 3, "is_polar": false, "nearest_neighbours_Å": {"Hf–C": 2.26, "Hf–As": 2.63}, "neighbours": {"Hf1": "4 C at 2.38 Å, 2 As at 3.12 Å and 12 Hf at 3.16 to 3.45 Å [HfC₄As₂ octahedron]", "Hf2": "2 C at 2.26 Å (145° apart), 2 As at 2.63 Å and 12 Hf at 3.16 to 3.80 Å [1 more As at 3.52 Å]", "Hf3": "3 C (1 at 2.26 and 2 at 2.28 Å), 2 As at 2.76 Å and 11 Hf at 3.03 to 3.80 Å", "C": "6 Hf (2 at 2.26, 2 at 2.28 and 2 at 2.38 Å)", "As": "8 Hf (2 at 2.63, 4 at 2.76 and 2 at 3.12 Å)"}, "lowest_mixture_of_other_formulas": [{"formula": "Hf6C4As", "space_group": "Cmcm", "share_of_atoms": 0.524, "formation_energy_eV_per_atom": -1.072, "structure_is_by_analogy": true}, {"formula": "Hf3CAs", "space_group": "Cmcm", "share_of_atoms": 0.476, "formation_energy_eV_per_atom": -1.028, "structure_is_from": "Alexandria"}], "energy_above_that_mixture_meV_per_atom": 48}, "notes_on_the_results": {"notes": ["Through its 4 C and 2 As, Hf1 shares edges with 12 Hf, and corners with 10 Hf (Hf–C/As–Hf 135 to 175°). Through its 2 C and 2 As, Hf2 shares edges with 6 Hf, and corners with 12 Hf (Hf–C/As–Hf 81 to 168°). Through its 3 C and 2 As, Hf3 shares edges with 9 Hf, and corners with 11 Hf (Hf–C/As–Hf 88 to 175°).", "The formation energy is relative to hcp Hf, graphite and black As (not its usual form).", "No lower state came from starting with parallel spins.", "Its electrons could fill whole bands, but these overlap the next by at least 1.69 eV."]}, "run_times": {"relaxation_and_ground_state": ["The learned potential PET-MAD, first guess at the structure, which DFT may not use (14 atoms): 15 s on 4 vCPUs (AMD EPYC).", "r²SCAN single point, 2 runs (14 atoms): 25 s (48 k-points, spin-polarised) and 28 s (180 k-points, light settings) on 4 vCPUs (Intel Xeon).", "r²SCAN single point, 3 runs (14 atoms): from 8 s to 9 s (both of those: 180 k-points, spin-polarised, light settings) on 16 vCPUs (AMD EPYC), summing to 26 s.", "r²SCAN relaxation (14 atoms, 192 k-points, 6 steps): 15 s on 16 vCPUs (AMD EPYC).", "r²SCAN single point with band energies (14 atoms, 216 k-points, bands at 206 k-points): 17 s on 16 vCPUs (AMD EPYC).", "r²SCAN single point with density of states (14 atoms, 96 k-points, 768-point k-mesh for the density of states): 11 s on 16 vCPUs (AMD EPYC).", "r²SCAN+SOC single point with density of states (14 atoms, 96 k-points, 768-point k-mesh for the density of states): 49 s on 16 vCPUs (AMD EPYC).", "Together these used 36 vCPU-minutes."]}}